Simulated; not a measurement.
{"formula": "HgS", "space_group": "Pmn2_1", "property": "electric field gradients and quadrupole couplings", "method": {"name": "r²SCAN+rVV10", "program": "dft", "known_error": "These runs use's own PAW data, which differ from the ground state's."}, "notes": ["The gradients are for atoms at rest. Vzz is the tensor's principal value of largest size. A coupling is the size of eQVzz/h, for the isotope's tabulated quadrupole moment Q (Stone, IAEA, INDC(NDS)-0833, 2021). A site's number counts its element's sites in the structure's order.", "Spin–orbit coupling is left out, which can move the gradients at and beside Hg. In our tests it moved some heavy elements' by next to nothing, and Bi's in Bi₂Se₃ by over half.", "The remaining notes are on the crystal's structure and ground state.", "Without spin–orbit coupling, a narrow gap in r²SCAN+rVV10 of a compound of Sb, Te, Hg or Tl can be too wide as well as too narrow."], "caution": "The crystal's structure or ground state is in some doubt; see the notes after the results.", "values": {"sites": {"Hg1": {"Vzz_1e21_V_per_m2": 52.8, "asymmetry": 0.08, "Vzz_axis": "at 84° to its shortest bond (to S)", "isotope": "201Hg", "quadrupole_coupling_size_MHz": 494, "highest_NQR_line_MHz": 247}, "Hg2": {"Vzz_1e21_V_per_m2": -41.9, "asymmetry": 0.58, "Vzz_axis": "towards a neighbouring S", "isotope": "201Hg", "quadrupole_coupling_size_MHz": 392, "highest_NQR_line_MHz": 207}, "S1": {"Vzz_1e21_V_per_m2": -11.2, "asymmetry": 0.1, "isotope": "33S", "quadrupole_coupling_size_MHz": 18.9, "highest_NQR_line_MHz": 9.45}, "S2": {"Vzz_1e21_V_per_m2": -10.1, "asymmetry": 0.26, "isotope": "33S", "quadrupole_coupling_size_MHz": 16.9, "highest_NQR_line_MHz": 8.55}}}, "structure": {"cell": {"a": 11.382, "b": 3.986, "c": 6.278}, "sites": [["Hg", "2a", 0, -0.0986, 0], ["Hg", "4b", 0.1738, 0.2445, 0.4045], ["S", "2a", 0, 0.6007, 0.3512], ["S", "4b", 0.1759, 0.1744, -0.163]], "relaxed_in": "r²SCAN+rVV10", "starting_structure": "a calculated one from the Alexandria database"}, "ground_state": {"method": "r²SCAN+rVV10", "program": "dft", "energy_above_hull_meV_per_atom": 82, "magnetic_order": "none"}, "notes_on_the_results": {"notes": ["We haven't compared a gradient at Hg1 and Hg2 with measurement, so the known error doesn't cover it.", "The remaining notes are on the crystal's structure and ground state.", "The crystal's relaxation moved far from the starting structure.", "The crystal's strongest bonds, judged by their lengths, formed chains before its relaxation, and now form a three-dimensional network.", "The crystal lies 82 meV per atom above another structure of this formula, a measured one (COD 9012082) in space group P3_221."]}, "run_times": {"this_property": ["r²SCAN+rVV10 single point with electric field gradients (12 atoms, 140 k-points): 28 s on 4 vCPUs (Intel Xeon)."]}}